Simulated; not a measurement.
{"formula": "Na3Co2PdO6", "space_group": "C2", "property": "magnetic ground state among collinear orders", "method": {"name": "r²SCAN+U (U = 2.3 eV on Co)", "program": "dft", "known_error": "On oxides and halides with a U in our tests, it told rightly whether a magnet has a net moment or is an antiferromagnet in 158 of 184, missed measured ordered moments by 0.3 μB on average, and gave an order to 10 of 11 that really have none. Its competing phases and elements may have used any of our builds. Put on one zero, their energies agreed within 0.13 meV per atom in nine of ten, but about one magnetic run in fifty ended in another state."}, "notes": ["The moments are spins alone, and a site's is that within a sphere whose radius is about 0.4 of its atom's shortest bond.", "A label such as Co1 counts that element's sites, in the structure's order.", "In our tests on oxides, the gap in r²SCAN with a U missed measured ones by 0.5 eV on average, and was about as often too wide as too narrow.", "With a U, an order of the d orbitals can distort a crystal far more than it really does."], "caution": "Some of these results are doubtful; see the notes after them.", "values": {"magnetic_order": "antiferromagnetic", "kind_of_order_is_decided_in_this_method": true, "net_moment_μB_per_formula_unit": 0.0, "site_moments_μB": {"Co1": [2.6, -2.6], "O2": [0.05, -0.05], "O3": [0.04, -0.04], "O1": [0.04, -0.04]}, "list_of_orders": [{"order": "spins opposed in 2/3 of the Co1–Co1 pairs at 5.22 Å, none at 5.51 Å and none at 6.28 Å", "energy_meV_per_magnetic_atom": -3.7}, {"order": "the ground state's order (spins opposed in 2/3 of the Co1–Co1 pairs at 5.22 Å, none at 5.51 Å and all at 6.28 Å)", "energy_meV_per_magnetic_atom": -3.7}, {"order": "spins opposed in 2/3 of the Co1–Co1 pairs at 5.22 Å, all at 5.51 Å and all at 6.28 Å", "energy_meV_per_magnetic_atom": -2.4}, {"order": "spins opposed in 2/3 of the Co1–Co1 pairs at 5.22 Å, all at 5.51 Å and none at 6.28 Å", "energy_meV_per_magnetic_atom": -2.3}, {"order": "parallel spins", "energy_meV_per_magnetic_atom": 0}]}, "structure": {"cell": {"a": 5.222, "b": 9.047, "c": 5.512, "beta": 108.47}, "sites": [["Na", "2a", 0, 0, 0], ["Na", "2a", 0, 0.3284, 0], ["Na", "2a", 0, 0.6642, 0], ["Co", "2b", 0, 0.164, 0.5], ["Co", "2b", 0, 0.8311, 0.5], ["Pd", "2b", 0, 0.4974, 0.5], ["O", "4c", 0.2188, 0.6688, 0.7003], ["O", "4c", 0.2341, 0.9875, 0.7001], ["O", "4c", 0.2482, 0.3361, 0.6991]], "relaxed_in": "r²SCAN+U (U = 2.3 eV on Co)", "starting_structure": "a calculated one from the Alexandria database"}, "ground_state": {"method": "r²SCAN+U", "program": "dft", "energy_above_hull_meV_per_atom": 23}, "notes_on_the_results": {"notes": ["By their coarse meshes of k-points, the list's energies can be several meV off.", "The crystal's relaxation began in space group C2/m with 12 atoms in the primitive cell, and didn't keep that symmetry.", "Spins are opposed in 2/3 of the Co1–Co1 pairs at 5.22 Å and in none at 5.51 Å. The spins form alternating (1 −1 0) layers, 4.3 Å apart.", "This is the lowest state found from 12 collinear starts. The list's distances and energies, per magnetic atom, are from rougher runs with fewer k-points, on the structure relaxed from parallel spins. With the two compared states relaxed and with the full k-points, this state lies 4.2 meV per magnetic atom below parallel spins. The list leaves out further states. The atoms that count as magnetic here are half of the Co.", "The electrons with a U may settle in several states, and this is the lowest that a search found in this cell. The orbitals with a U have less symmetry than the starting structure, and the atoms were free to follow.", "In r²SCAN+U, the closest state found with a higher spin on some of its Co lies 319 meV per such Co above the ground state. The balance between spin states depends strongly on the U, so the real crystal may be in another.", "Its low-spin Co has almost no moment, but its two spins fill different mixtures of the d orbitals. This method can give that near a spin crossover, and it may not be real.", "Its competing phases had fewer starts in their searches, so one with Co may have a lower state too, which would raise the energy above the hull."]}}